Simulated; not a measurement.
{"formula": "NpO2Cl2", "space_group": "Pnma", "property": "relaxed structure and formation energy", "method": {"name": "r²SCAN", "program": "dft", "known_error": "On compounds of Pa to Cm in our tests, with or without rVV10, it missed over 50 measured formation enthalpies by 0.07 to 0.08 eV per atom and 147 volumes by 2.2% on average."}, "notes": ["A learned potential took the relaxation's first steps, and DFT finished it. No distortion of lower symmetry was looked for, except any that an order of spins or orbitals brings, so the crystal may be unstable against one.", "The values with spin–orbit coupling rest on a further run, with no atom moved and the spins started along c. All the others leave it out. With Pa to Cm we haven't tested the coupling's effect on the formation energy against measurement, and it can differ much between functionals and between programs.", "The hull is built from a list of measured and predicted phases of these elements, in the same method. Most of those were relaxed by a learned potential and then loosely by DFT, which in a few left the potential's cell as it was.", "In our tests the cohesive energies of Th to Cm missed by up to 1 eV per atom.", "A label such as O1 counts that element's sites, in the structure's order.", "The formation energy is relative to α-Np, O₂ molecules and Cl₂ molecules.", "Our list of phases has no other structure of this formula, so none was compared.", "A partly filled 5f shell has several states in r²SCAN, and a calculation can end in one that is up to 0.1 eV per atom above the lowest, with another gap and another ranking of the magnetic orders.", "The moments on neptunium are the spins alone, without the orbital moment, which opposes the spin and is usually as large or larger. The real moments on neptunium, and their order, may be quite different, or they may vanish.", "Neptunium has no stable isotope, so this crystal is radioactive.", "With spin–orbit coupling a gap in r²SCAN is usually too narrow, so it needn't be nearer the real one than the gap without.", "r²SCAN can choose the wrong magnetic order, or give one to a crystal that really has none."], "values": {"formation_energy_eV_per_atom": -2.401, "energy_above_hull_meV_per_atom": 0, "cohesive_energy_eV_per_atom": 4.93, "band_gap_eV": 1.04, "gap_is_direct": true, "least_direct_gap_eV": 1.04, "density_g_per_cm3": 5.27, "volume_Å3_per_atom": 21.42, "magnetic_order": "antiferromagnetic", "kind_of_order_is_decided_in_this_method": true, "net_moment_μB_per_formula_unit": 0.0, "formation_energy_with_spin_orbit_eV_per_atom": -2.417, "band_gap_with_spin_orbit_eV": 0.69, "dimensions_of_bonding": 3, "is_polar": false, "nearest_neighbours_Å": {"Np–O": 1.72, "Np–Cl": 2.69}, "neighbours": {"Np": "3 O (1 at 1.72, 1 at 1.80 and 1 at 2.47 Å, the nearest two 178° apart) and 4 Cl (2 at 2.69 and 2 at 2.80 Å) [distorted NpO₃Cl₄ pentagonal bipyramid]", "O1": "1 Np at 1.72 Å", "O2": "2 Np at 1.80 and 2.47 Å (170° apart)", "Cl": "2 Np at 2.69 and 2.80 Å (109° apart)"}, "lowest_mixture_of_other_formulas": [{"formula": "NpOCl4", "space_group": "I4/m", "share_of_atoms": 0.6, "formation_energy_eV_per_atom": -1.913, "structure_is_from": "Alexandria"}, {"formula": "NpO3", "space_group": "I4/mcm", "share_of_atoms": 0.4, "formation_energy_eV_per_atom": -2.971, "structure_is_by_analogy": true}], "energy_above_that_mixture_meV_per_atom": -65}, "structure": {"cell": {"a": 5.796, "b": 8.385, "c": 8.814}, "sites": [["Np", "4c", 0.0758, 0.25, 0.0739], ["O", "4c", 0.308, 0.25, 0.9516], ["O", "4c", 0.3417, 0.25, 0.2923], ["Cl", "8d", 0.1745, 0.5588, 0.1276]], "relaxed_in": "r²SCAN", "before_relaxation": {"source": "a guess, made by putting other elements into another crystal's structure, and relaxing or resizing it with learned potentials", "space_group": "Pnma", "cell": {"a": 5.889, "b": 8.407, "c": 8.881}, "sites": [["Np", "4c", 0.0639, 0.25, 0.0751], ["O", "4c", 0.3018, 0.25, 0.957], ["O", "4c", 0.3227, 0.25, 0.2959], ["Cl", "8d", 0.1635, 0.5597, 0.1313]]}}, "notes_on_the_results": {"notes": ["Through its 3 O and 4 Cl, Np shares edges with 2 Np, and corners with 2 Np.", "The band gap is direct, at the zone-boundary point k = (0.5, 0, 0). The conduction bands are as low at Γ, to within 0.01 eV. r²SCAN puts the filled 5f levels of neptunium too high and the empty ones too low, so the real gap may be much wider than r²SCAN's, as it was by 1.5 to 2 eV in our tests of three dioxides. Here k is in the reciprocal axes of the conventional cell."]}, "run_times": {"relaxation_and_ground_state": ["The learned potential PET-OMat, first guess at the structure, which DFT may not use (20 atoms): 10 s on 4 vCPUs (AMD EPYC).", "r²SCAN single point, 5 runs (20 atoms): from 43 s (54 k-points, light settings) to 2.4 min (48 k-points, spin-polarised, light settings) on 4 vCPUs (Intel Xeon), summing to 8.3 min.", "r²SCAN single point, 28 runs (spin-polarised): from 13 s (20 atoms, 54 k-points, light settings) to 3.6 min (40 atoms, 24 k-points, light settings) on 16 vCPUs, summing to 41 min.", "r²SCAN relaxation (20 atoms, 54 k-points, spin-polarised, 8 steps): 72 s on 16 vCPUs (AMD EPYC).", "r²SCAN single point with band energies, 3 runs (20 atoms, spin-polarised): from 56 s (16 k-points, bands at 12 k-points) to 84 s (90 k-points, bands at 36 k-points) on 16 vCPUs, summing to 3.5 min.", "r²SCAN+SOC single point with band energies, 2 runs (20 atoms, 16 k-points): 1.8 min (bands at 12 k-points) and 9.9 min (with a search for the band edges over many further k-points) on 16 vCPUs (AMD EPYC).", "Together these used 16 vCPU-hours."]}}